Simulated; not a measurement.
{"formula": "LiPd3Ga", "space_group": "Cmcm", "property": "optical response and colour of a metal", "method": {"name": "r²SCAN", "program": "dft", "known_error": "In our tests on 21 metals, its reflectance near 633 nm missed the measured one by 4 percentage points in the median, but by 19 to 28 in copper, TiN and AuAl₂, and in an earlier test by 38 in VN."}, "notes": ["The spectrum is that of independent particles, without local fields or spin–orbit coupling. The free electrons' damping isn't calculated, but taken as 0.1 eV. The transitions between bands are smeared by 0.1 eV, and their lifetimes, which would smooth peaks and dips, are left out.", "A reflectance is a flat surface's at normal incidence, and the colour is that of its mirror reflection in daylight. They and ε are means over polarisations. The film is free-standing and has that mean ε, and the sunlight is AM1.5G. The sphere is far smaller than the wavelength, and a value for a range is a mean over photon energy.", "The lowest plasmon is taken as the first energy at which ε₁ rises through zero with an ε₂ under 2, or under 5 if that zero is sharp."], "values": {"unscreened_plasma_energy_of_free_electrons_eV": 5.9, "least_unscreened_plasma_energy_over_polarisations_eV": 5.7, "polarisation_of_plasmon_and_onset": "none, as they are those of the mean ε", "lowest_plasmon_eV": null, "interband_onset_eV": null, "reflectance_percent": {"450 nm": 51, "550 nm": 53, "633 nm": 62, "650 nm": 63}, "permittivity_at_633_nm": {"ε1": -8.0, "ε2": 13}, "interband_ε2": {"0.5 eV": 43, "0.75 eV": 35, "1 eV": 32, "1.25 eV": 24, "1.5 eV": 18, "2 eV": 12, "3 eV": 11, "5 eV": 4.6}, "plasmonic_quality_−ε1/ε2_at_633_nm": 0.63, "colour_CIELAB": {"L*": 79, "a*": 3, "b*": 4, "C*": 5}, "sunlight_absorbed_by_an_opaque_piece_percent": 34, "daylight_through_a_10_nm_film_percent": 34, "width_of_hyperbolic_range_eV": 0.0, "absorption_of_a_small_sphere_in_water_um2_per_um3": {"400 to 700 nm": 22, "700 to 1350 nm": 4.7}, "mean_interband_ε2_from_800_to_2500_nm": 29}, "structure": {"cell": {"a": 4.112, "b": 16.259, "c": 4.116}, "sites": [["Li", "4c", 0, 0.1511, 0.25], ["Pd", "4c", 0, 0.5598, 0.25], ["Pd", "4c", 0, 0.7499, 0.25], ["Pd", "4c", 0, 0.9399, 0.25], ["Ga", "4c", 0, 0.3481, 0.25]], "relaxed_in": "r²SCAN", "starting_structure": "a guess, made by putting other elements into another crystal's structure, and relaxing or resizing it with learned potentials"}, "ground_state": {"method": "r²SCAN", "program": "dft", "energy_above_hull_meV_per_atom": 0, "magnetic_order": "none"}, "notes_on_the_results": {"notes": ["The free electrons' plasma energy is 5.90 eV (5.7 along a, 6.2 along b and 5.8 along c). The mean ε₁ first rises through zero at 6.52 eV, but with an ε₂ of 3.1 that is too damped to count as a plasmon. With such a loss a zero counts only if its width is under a fifth of its energy, and this one's width is 3.84 eV. The mean ε has no plasmon up to 24 eV.", "The mean ε₂ of the transitions between bands is already over 1 at 0.3 eV, the lowest energy that is looked at, so no onset is given.", "At 633 nm, depending on the polarisation, it reflects 64% along a, 58% along b and 64% along c, a contrast of 5 points by the unrounded values.", "The absorption of a small sphere of it in water has no strong, clear peak between 0.5 and 5 eV, but rises to 95 μm² per μm³ by 5 eV. The sphere's plasmon needs ε₁ near −3.5 and a small ε₂.", "From 6.39 eV to 6.86 eV, ε₁ is negative for one polarisation and positive for another. But to count as hyperbolic it has to be larger in size than ε₂ in both, and no such range is 0.05 eV wide. Within that stretch it comes nearest at 6.58 eV, where ε is 0.33 + 3.1i along a, −0.35 + 3.1i along b and 0.27 + 3.1i along c."]}, "run_times": {"this_property": ["r²SCAN single point with independent-particle optics (10 atoms, 540 k-points, 270-point k-mesh for the optics, 146 bands, k·p interpolation between the k-points): 4.4 min on 4 vCPUs (Intel Xeon)."]}}